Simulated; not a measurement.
{"material": "amorphous SiO₂/largely crystalline HfO₂ with an oxide layer of C, at 10.9×10¹⁴ cations/cm²", "family": "thinner and thicker dipole layers between amorphous silica and largely crystalline hafnia", "design": {"dopant": "C", "codopant": null, "share": 50, "cations": 12}, "added_cations_1e14_per_cm2": {"C": 10.88}, "method": "Learned potentials made this structure. NEP89 quenched the two films, and PET-MAD relaxed them, and then, with every mass set to 25 u, melted the middle of the stack at 5000 K, held it at 3200 K for 4.5 ps, cooled it to 1400 K in 9 ps and then to 100 K, and relaxed it. r²SCAN at 500 eV (PAW, Γ point, dipole correction) then relaxed it for up to 12 steps, towards 0.12 eV/Å. Atoms tagged 0 stayed where the potentials put them, and those tagged 2 moved as one body. The undoped stacks' and crystalline oxides' values were calculated beforehand in the DFT code, with the same PAW files. A threshold shift is the vacuum step of a blank, which is the same stack with a layer of HfO₂, less this stack's. In trials with C alone, at eight cations a cell, no chain of bonds joined the silica to the hafnia in 12 of 16 cells. The shift of such a cell is that of two separate faces with the oxide between them, and not of a bonded gate stack. About half of the carbon was free CO₂. The blank's layer has as many cations as this one. What HSE06 adds to the blank is taken from a blank with eight. No cell was tested for whether bonds still join the silica to the hafnia.", "check_against_measurements": "At this dose the method failed its check. With La, Al and Y, mean shifts from the blank were 0.37 V off, where predicting no shift gives 0.29, though the three came out in the measured order. From the stack with no layer, which wasn't the check's zero, they were 0.20 V off. The measured values were interpolated or scaled from other doses, and the other elements and quantities are unchecked at this one. No measured shift was compared for C.", "limits": "There is no silicon channel, gate metal or fixed charge, and the layer was put at the interface by hand. The potentials have no explicit long-range electrostatics. PET-MAD's energies favour large dipoles more than r²SCAN's do, so it probably exaggerates differences between layers. The slab's free faces can set its gap. The melt's height is fixed by an assumed volume for each oxide, which the added thickness mostly repeats.", "note": "This is one small glass. Its step scatters from glass to glass by 0.6 to 1.2 V, depending on the layer, so only the mean of many is a prediction. A state's shares are as the DFT code divides it among the atoms, and another division would give other shares.", "zero_of_the_shifts": "The blank only adds HfO₂ to HfO₂, which should shift nothing, yet its vacuum step lies 0.41 ± 0.05 V from that of the stack with no layer, for an unknown cause. So the zero of these shifts is unsure by about that much, and those from the blank were mostly more negative than the measured ones.", "r2SCAN": {"vacuum_step_hafnia_less_silica_eV": 0.062, "slab_gap_eV": 3.982, "highest_filled_state_shares": {"O": 0.96, "Si": 0.0, "Hf": 0.04, "C": 0.0}, "lowest_empty_state_shares": {"O": 0.73, "Si": 0.21, "Hf": 0.0, "C": 0.06}, "threshold_shift_V": -0.155, "largest_force_left_eV_per_angstrom": 0.772, "dopants": {"C": {"effective_coordination_number": 2.08, "oxygen_bond_angstrom": 1.17, "share_of_its_oxygens_on_Si": 0.0, "share_of_its_oxygens_on_Hf": 0.28}}, "Si_O_Si_bridges": 48, "oxygens_on_one_Si": 0, "O_O_bonds": 0}, "HSE06_on_that_structure": {"vacuum_step_hafnia_less_silica_eV": 0.024, "slab_gap_eV": 4.931}, "structure_from_the_learned_potentials": {"cell_angstrom": [10.5, 10.5, 32.0], "elements": "O O O O Si O O Si O O O Si O O Si O O Si O O O O O O O O O O Si O Si O Si O O Si O Si O O O O Si O Si O O Si O O Si Si Si O O Si O O O O O Si Si O Si Si O Si Si Si O O O O O O O O O O O Hf Hf O Hf Hf O O O O O O O O O O O O O Hf O Hf O Hf O O O Hf O O O O Hf O O O O O Hf O Hf O Hf Hf Hf Hf Hf Hf Hf Hf O O O Hf Hf O O Hf O O O Hf O Hf O C O O O O C O O C C C O C O C O O O O O C O O C O O C C O O O O C O O", "tags": "101111010100111100110011010010011000100010010101010101110000000101001001112111112221212111222121222222121211122211112212112111112122122222221112111111111111111111111111111111111111", "positions_angstrom": [[1.315, 1.931, 9.808], [8.316, 8.392, 5.323], [4.86, 3.991, 11.597], [1.36, 0.37, 11.934], [1.458, 1.916, 11.438], [8.792, 4.718, 12.076], [6.318, 6.711, 5.144], [4.444, 2.415, 11.434], [1.421, 1.264, 5.398], [6.617, 0.599, 10.006], [6.534, 1.057, 5.823], [5.37, 5.598, 5.836], [4.513, 9.44, 10.227], [4.399, 5.076, 9.388], [8.561, 8.881, 11.384], [0.217, 2.83, 11.961], [9.181, 1.003, 5.465], [1.27, 0.757, 8.695], [7.753, 10.116, 12.105], [8.172, 2.153, 11.6], [0.269, 9.429, 5.599], [5.67, 9.144, 5.631], [8.173, 7.436, 12.021], [3.304, 7.444, 9.003], [2.613, 5.385, 7.439], [6.684, 5.633, 10.772], [7.86, 4.992, 8.001], [8.038, 2.604, 7.181], [5.095, 5.403, 10.813], [3.978, 0.631, 5.599], [2.709, 4.539, 6.055], [9.128, 6.174, 9.942], [3.666, 8.057, 10.476], [3.137, 3.019, 6.352], [5.168, 0.045, 7.897], [8.206, 8.943, 8.223], [1.156, 9.86, 9.496], [0.126, 0.5, 5.982], [1.202, 4.577, 5.463], [2.591, 0.856, 7.768], [2.904, 2.421, 11.99], [9.595, 8.329, 7.645], [6.825, 8.054, 5.906], [4.435, 6.845, 11.281], [2.78, 1.459, 6.268], [4.312, 1.646, 9.979], [8.992, 4.563, 5.661], [8.176, 6.004, 11.266], [10.44, 6.802, 5.671], [5.652, 1.566, 12.195], [10.389, 5.257, 6.144], [1.119, 9.505, 11.084], [3.793, 6.082, 8.28], [10.168, 8.985, 11.529], [9.402, 3.614, 9.765], [7.052, 0.986, 11.522], [3.939, 5.173, 5.167], [8.042, 10.459, 7.658], [7.034, 8.044, 7.535], [0.086, 0.824, 7.594], [4.993, 6.322, 7.237], [9.786, 8.22, 6.029], [7.77, 4.099, 6.651], [8.167, 8.888, 9.814], [9.235, 4.966, 8.87], [5.107, 0.285, 9.489], [6.305, 4.276, 5.993], [5.329, 0.082, 6.274], [9.276, 3.32, 11.366], [7.97, 1.132, 6.546], [10.423, 5.112, 7.778], [2.313, 8.43, 11.305], [3.157, 3.266, 18.265], [9.476, 3.567, 23.195], [5.797, 7.069, 26.801], [9.466, 7.003, 23.193], [1.767, 3.564, 23.02], [4.227, 3.565, 23.198], [4.243, 7.066, 23.191], [4.335, 3.084, 14.701], [8.559, 1.818, 25.039], [1.839, 8.814, 26.428], [4.426, 0.066, 25.328], [5.905, 3.558, 19.154], [9.673, 3.568, 25.328], [5.545, 0.065, 21.631], [5.838, 5.312, 24.845], [5.418, 0.082, 19.204], [0.904, 4.916, 15.595], [1.734, 10.454, 22.696], [8.239, 7.064, 26.854], [2.987, 0.065, 26.852], [3.31, 5.316, 25.04], [6.987, 3.572, 23.022], [0.546, 7.067, 26.8], [1.407, 1.913, 21.189], [5.797, 3.565, 26.803], [0.589, 8.814, 24.843], [2.987, 3.565, 26.856], [1.839, 5.315, 26.428], [8.238, 0.065, 26.852], [7.091, 8.814, 26.429], [9.461, 0.156, 23.188], [1.84, 1.813, 26.428], [1.739, 8.388, 20.849], [0.588, 5.316, 24.841], [7.002, 0.06, 23.034], [8.144, 8.826, 22.762], [9.662, 8.842, 21.438], [3.31, 1.817, 25.039], [8.561, 8.815, 25.039], [8.559, 5.316, 25.038], [0.229, 6.932, 21.543], [4.29, 8.822, 21.28], [1.747, 7.089, 22.941], [7.013, 7.081, 23.009], [8.238, 3.567, 26.855], [5.837, 1.807, 24.846], [2.907, 8.78, 22.72], [0.587, 1.806, 24.844], [5.512, 3.575, 21.619], [4.198, 0.046, 23.205], [7.09, 1.814, 26.43], [2.821, 1.799, 22.707], [0.146, 0.255, 21.458], [2.849, 5.313, 22.732], [8.063, 1.824, 22.774], [8.084, 5.318, 22.76], [4.424, 3.566, 25.332], [0.278, 3.588, 21.61], [2.987, 7.065, 26.853], [5.838, 8.813, 24.845], [5.818, 7.109, 19.158], [9.676, 0.066, 25.326], [7.09, 5.315, 26.43], [3.31, 8.815, 25.038], [0.547, 3.567, 26.797], [4.425, 7.067, 25.329], [5.797, 0.066, 26.801], [0.546, 0.066, 26.8], [9.406, 1.871, 21.234], [5.562, 7.064, 21.6], [9.04, 4.694, 17.824], [9.676, 7.066, 25.326], [1.211, 7.058, 14.757], [3.991, 4.176, 14.524], [6.929, 1.281, 14.947], [2.582, 0.389, 15.261], [4.082, 9.541, 17.626], [4.236, 9.663, 14.192], [9.828, 4.176, 18.48], [1.442, 5.262, 21.208], [0.342, 7.686, 19.35], [6.63, 2.834, 18.598], [6.03, 6.878, 14.832], [9.76, 10.452, 14.822], [9.6, 9.316, 14.653], [3.409, 10.278, 14.723], [7.368, 3.557, 15.054], [3.028, 4.41, 18.12], [4.232, 5.317, 21.274], [4.218, 1.812, 21.297], [3.65, 5.274, 14.375], [0.117, 3.64, 19.152], [6.676, 1.812, 21.237], [1.059, 5.988, 15.169], [6.766, 8.83, 21.223], [2.905, 5.551, 17.96], [7.15, 2.418, 14.99], [9.913, 1.089, 14.999], [6.311, 6.345, 13.845], [0.95, 8.683, 19.812], [4.734, 10.054, 18.417], [9.44, 5.296, 21.24], [7.341, 2.136, 18.026], [5.755, 7.386, 15.84], [0.761, 9.916, 19.555], [6.826, 7.314, 18.598], [6.693, 5.318, 21.242], [7.809, 7.525, 18.048]]}, "structure_after_r2SCAN": {"cell_angstrom": [10.5, 10.5, 32.0], "elements": "O O O O Si O O Si O O O Si O O Si O O Si O O O O O O O O O O Si O Si O Si O O Si O Si O O O O Si O Si O O Si O O Si Si Si O O Si O O O O O Si Si O Si Si O Si Si Si O O O O O O O O O O O Hf Hf O Hf Hf O O O O O O O O O O O O O Hf O Hf O Hf O O O Hf O O O O Hf O O O O O Hf O Hf O Hf Hf Hf Hf Hf Hf Hf Hf O O O Hf Hf O O Hf O O O Hf O Hf O C O O O O C O O C C C O C O C O O O O O C O O C O O C C O O O O C O O", "tags": "101111010100111100110011010010011000100010010101010101110000000101001001112111112221212111222121222222121211122211112212112111112122122222221112111111111111111111111111111111111111", "positions_angstrom": [[1.32, 1.918, 9.82], [8.316, 8.392, 5.323], [4.81, 3.967, 11.588], [1.297, 0.342, 11.927], [1.444, 1.888, 11.45], [8.789, 4.71, 12.078], [6.318, 6.711, 5.144], [4.434, 2.385, 11.445], [1.421, 1.264, 5.398], [6.617, 0.595, 10.004], [6.534, 1.057, 5.823], [5.37, 5.598, 5.836], [4.525, 9.422, 10.231], [4.397, 5.073, 9.383], [8.542, 8.856, 11.379], [0.221, 2.828, 11.963], [9.181, 1.003, 5.465], [1.27, 0.757, 8.695], [7.763, 10.11, 12.097], [8.18, 2.144, 11.578], [0.269, 9.429, 5.599], [5.67, 9.144, 5.631], [8.125, 7.419, 12.023], [3.307, 7.442, 9.002], [2.613, 5.385, 7.439], [6.666, 5.594, 10.791], [7.86, 4.992, 8.001], [8.038, 2.604, 7.181], [5.074, 5.381, 10.819], [3.978, 0.631, 5.599], [2.709, 4.539, 6.055], [9.105, 6.173, 9.944], [3.665, 8.048, 10.476], [3.137, 3.019, 6.352], [5.168, 0.045, 7.897], [8.206, 8.943, 8.223], [1.149, 9.856, 9.487], [0.126, 0.5, 5.982], [1.202, 4.577, 5.463], [2.591, 0.856, 7.768], [2.9, 2.348, 12.017], [9.595, 8.329, 7.645], [6.825, 8.054, 5.906], [4.42, 6.829, 11.281], [2.78, 1.459, 6.268], [4.305, 1.617, 9.992], [8.992, 4.563, 5.661], [8.155, 5.985, 11.267], [10.44, 6.802, 5.671], [5.663, 1.557, 12.201], [10.389, 5.257, 6.144], [1.096, 9.477, 11.067], [3.793, 6.082, 8.28], [10.154, 8.921, 11.496], [9.41, 3.621, 9.77], [7.061, 0.979, 11.515], [3.939, 5.173, 5.167], [8.042, 10.459, 7.658], [7.034, 8.044, 7.535], [0.086, 0.824, 7.594], [4.993, 6.322, 7.237], [9.786, 8.22, 6.029], [7.77, 4.099, 6.651], [8.143, 8.875, 9.812], [9.235, 4.966, 8.87], [5.109, 0.269, 9.49], [6.305, 4.276, 5.993], [5.329, 0.082, 6.274], [9.28, 3.317, 11.369], [7.97, 1.132, 6.546], [10.423, 5.112, 7.778], [2.306, 8.421, 11.296], [3.332, 4.014, 18.172], [9.928, 3.524, 22.752], [6.284, 7.026, 26.359], [9.916, 6.962, 22.747], [2.208, 3.524, 22.572], [4.67, 3.527, 22.756], [4.682, 7.02, 22.75], [4.044, 2.596, 15.044], [9.047, 1.774, 24.597], [2.327, 8.771, 25.986], [4.913, 0.022, 24.886], [6.207, 3.358, 18.74], [10.161, 3.524, 24.886], [5.981, 0.021, 21.202], [6.325, 5.269, 24.403], [5.603, -0.035, 18.755], [0.88, 5.732, 16.492], [2.178, 10.422, 22.275], [8.726, 7.02, 26.412], [3.475, 0.022, 26.41], [3.798, 5.272, 24.598], [7.434, 3.517, 22.573], [1.034, 7.024, 26.358], [1.852, 1.861, 20.75], [6.284, 3.522, 26.361], [1.077, 8.77, 24.401], [3.475, 3.522, 26.414], [2.326, 5.272, 25.986], [8.726, 0.021, 26.41], [7.579, 8.771, 25.987], [9.919, 0.104, 22.743], [2.327, 1.77, 25.986], [2.098, 8.452, 20.411], [1.075, 5.272, 24.4], [7.443, 0.02, 22.595], [8.573, 8.781, 22.334], [10.046, 8.795, 20.987], [3.798, 1.773, 24.597], [9.049, 8.771, 24.597], [9.046, 5.273, 24.596], [0.656, 6.898, 21.088], [4.694, 8.776, 20.842], [2.182, 7.059, 22.465], [7.451, 7.035, 22.565], [8.726, 3.523, 26.413], [6.325, 1.764, 24.404], [3.338, 8.746, 22.305], [1.074, 1.763, 24.402], [5.95, 3.526, 21.188], [4.65, 0.007, 22.767], [7.578, 1.77, 25.988], [3.261, 1.757, 22.279], [0.598, 0.191, 21.018], [3.286, 5.276, 22.298], [8.516, 1.774, 22.336], [8.52, 5.272, 22.328], [4.912, 3.523, 24.89], [0.725, 3.537, 21.175], [3.475, 7.021, 26.411], [6.326, 8.77, 24.403], [6.26, 7.098, 18.754], [10.163, 0.023, 24.884], [7.578, 5.272, 25.988], [3.798, 8.772, 24.596], [1.035, 3.524, 26.356], [4.913, 7.024, 24.887], [6.285, 0.023, 26.359], [1.034, 0.022, 26.358], [9.855, 1.81, 20.796], [5.994, 7.017, 21.167], [8.944, 4.72, 17.852], [10.163, 7.022, 24.884], [1.63, 7.827, 15.868], [3.642, 3.683, 14.974], [6.786, 0.918, 14.96], [2.166, 0.203, 15.023], [3.913, 9.38, 17.608], [3.858, 9.424, 14.077], [9.872, 4.226, 18.31], [1.876, 5.223, 20.763], [0.763, 7.618, 18.903], [7.0, 2.608, 18.319], [5.87, 6.552, 14.767], [9.777, 10.596, 14.649], [9.742, 9.439, 14.584], [3.01, 10.06, 14.554], [7.009, 3.222, 15.12], [3.389, 5.17, 18.207], [4.656, 5.268, 20.832], [4.652, 1.763, 20.864], [3.254, 4.775, 14.899], [0.324, 3.678, 18.711], [7.123, 1.756, 20.787], [1.252, 6.789, 16.201], [7.185, 8.789, 20.785], [3.45, 6.326, 18.18], [6.898, 2.07, 15.034], [9.799, 1.256, 14.703], [6.001, 5.977, 13.766], [1.315, 8.661, 19.35], [4.741, 9.908, 18.2], [9.87, 5.256, 20.802], [7.768, 1.902, 17.829], [5.745, 7.111, 15.777], [1.077, 9.872, 19.043], [7.231, 7.492, 18.227], [7.126, 5.268, 20.805], [8.167, 7.873, 17.676]]}, "run_times": ["melt and quench of 2 cells with the learned potential PET-MAD, 64 runs (180 atoms): 2,877 to 6,051 s each on 4 vCPUs (AMD EPYC, Intel Xeon).", "r²SCAN relaxation, 117 runs (180 atoms): 285 to 1,718 s each on 16 vCPUs (AMD EPYC, Intel Xeon).", "HSE06 single point, 3 runs (180 atoms): 545 to 676 s each on 16 vCPUs (AMD EPYC).", "r²SCAN relaxation, 4 runs (180 atoms): 902 to 1,943 s each on 16 vCPUs (AMD EPYC, Intel Xeon)."]}